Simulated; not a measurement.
{"formula": "Sr2Cu2CoO2S2", "space_group": "I4/mmm", "property": "altermagnetism and spin splitting", "method": {"name": "r²SCAN", "program": "dft", "known_error": "Its classing of a given order agreed with a second analysis for all 137 antiferromagnets in our tests, so it is as sure as the calculated order and structure."}, "notes": ["In the calculated order, spins are opposed in all of the Co–Co pairs at 3.94 Å and in none at 5.57 Å. The real crystal's pattern can be another.", "The remaining notes are on the crystal's structure and ground state.", "r²SCAN can choose the wrong magnetic order, or give one to a crystal that really has none.", "r²SCAN puts the magnetic metals Cr, Fe and Co too low in energy beside many of their compounds, so this crystal's energy above the hull may be too high."], "caution": "The crystal's structure or ground state is in some doubt; see the notes after the results.", "structure": {"cell": {"a": 3.94, "c": 18.192}, "sites": [["Sr", "4e", 0, 0, 0.4076], ["Cu", "4d", 0, 0.5, 0.25], ["Co", "2a", 0, 0, 0], ["O", "4c", 0, 0.5, 0], ["S", "4e", 0, 0, 0.174]], "relaxed_in": "r²SCAN", "starting_structure": "a measured one from the Crystallography Open Database"}, "values": {"is_altermagnet": false, "largest_spin_moment_within_a_sphere_μB": 2.36}, "measured": ["Measured: ordered moment 3.8 μB (for Co, 5 K, powder neutron diffraction).", "Measured: ordered moment 3.81 μB (for Co, powder neutron diffraction)."], "ground_state": {"method": "r²SCAN", "program": "dft", "energy_above_hull_meV_per_atom": 65, "magnetic_order": "antiferromagnetic"}, "notes_on_the_results": {"notes": ["It isn't an altermagnet, since a translation takes one spin's atoms to the other's, which makes the two spins' bands the same at every k-point. None of the orders that were searched is one.", "The remaining notes are on the crystal's structure and ground state.", "In its magnetic order, a distortion strains the crystal by up to 0.9%, which is averaged out in the structure that is given.", "Without a U, the gap in r²SCAN of a compound with moments on an open d shell can be several times too narrow."]}}